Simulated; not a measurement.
{"formula": "Sr2BiGeSe5", "space_group": "Cmc2_1", "property": "band gap", "method": {"name": "HSE06, without phonons or spin–orbit coupling, but for the values that name the coupling", "program": "dft", "known_error": "In our tests HSE06 closed several narrow gaps, of up to 0.3 eV, and an optical one of 0.75 eV. A zero can also be false where the real crystal has a lower symmetry."}, "notes": ["The calculation keeps the crystal's symmetry, so it could miss a gap that needs orbitals or charges to order, or atoms to pair."], "structure": {"cell": {"a": 4.415, "b": 18.163, "c": 12.443}, "sites": [["Sr", "4a", 0, 0.114, 0], ["Sr", "4a", 0, 0.1205, 0.3558], ["Bi", "4a", 0, 0.2059, 0.6532], ["Ge", "4a", 0, 0.449, 0.2526], ["Se", "4a", 0, 0.0301, 0.671], ["Se", "4a", 0, 0.289, 0.9997], ["Se", "4a", 0, 0.3201, 0.3189], ["Se", "4a", 0, 0.3553, 0.677], ["Se", "4a", 0, 0.495, 0.9264]], "relaxed_in": "r²SCAN+rVV10", "starting_structure": "a calculated one from the Alexandria database"}, "values": {"band_gap_eV": 0.0, "band_gap_with_spin_orbit_eV": 0.0}, "ground_state": {"method": "r²SCAN+rVV10", "program": "dft", "energy_above_hull_meV_per_atom": 26, "band_gap_eV": 0.0, "band_gap_with_spin_orbit_eV": 0.0, "magnetic_order": "none"}, "notes_on_the_results": {"notes": ["When HSE06 is made self-consistent with spin–orbit coupling, there is still no gap.", "The remaining notes are on the crystal's structure and ground state.", "Spin–orbit coupling takes the ground state's density of states at the Fermi level from 0.05 to 0.12 per eV per atom."]}, "run_times": {"this_property": ["HSE06 single point with band energies (18 atoms, 48 k-points, bands at 4 k-points): 47 s on 32 vCPUs (AMD EPYC).", "r²SCAN+SOC single point with band energies (18 atoms, 81 k-points, with a search for the band edges over many further k-points): 67 s on 16 vCPUs (AMD EPYC).", "HSE06+SOC single point with band energies (18 atoms, 48 k-points, bands at 2 k-points): 25 min on 8 vCPUs (AMD EPYC).", "r²SCAN single point (18 atoms, 20 k-points): 31 s on 4 vCPUs (Intel Xeon).", "r²SCAN single point (18 atoms, 180 k-points): 31 s on 16 vCPUs (AMD EPYC).", "r²SCAN single point with band energies (18 atoms, 120 k-points, bands at 118 k-points): 44 s on 16 vCPUs (AMD EPYC).", "Together these used 4.4 vCPU-hours."]}}